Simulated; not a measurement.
{"formula": "Sc8PtAg2", "space_group": "C2/m", "property": "altermagnetism and spin splitting", "method": {"name": "r²SCAN", "program": "dft", "known_error": "Its classing of a given order agreed with a second analysis for all 137 antiferromagnets in our tests, so it is as sure as the calculated order and structure."}, "notes": ["The values leave out spin–orbit coupling.", "The remaining notes are on the crystal's structure and ground state.", "r²SCAN can give a metal moments that are too large, or that the real one lacks, and can choose the wrong order."], "values": {"is_altermagnet": false, "largest_spin_moment_within_a_sphere_μB": 0.23}, "structure": {"cell": {"a": 16.157, "b": 4.86, "c": 6.433, "beta": 108.76}, "sites": [["Sc", "4i", 0.092, 0, 0.4409], ["Sc", "4i", 0.1633, 0, 0.9652], ["Sc", "4i", 0.3033, 0, 0.7004], ["Sc", "4i", 0.475, 0, 0.2192], ["Pt", "2a", 0, 0, 0], ["Ag", "4i", 0.3182, 0, 0.2941]], "relaxed_in": "r²SCAN", "starting_structure": "a calculated one from the Alexandria database"}, "ground_state": {"method": "r²SCAN", "program": "dft", "energy_above_hull_meV_per_atom": 29, "magnetic_order": "antiferromagnetic"}, "notes_on_the_results": {"notes": ["In the calculated order, spins are parallel out to 4.86 Å, and opposed in 2/3 of the Sc1–Sc1 pairs at 5.49 Å and in none at 5.87 Å. An element's sites are numbered as they come in the structure. The real crystal's pattern can be another.", "It isn't an altermagnet, since a translation takes one spin's atoms to the other's, which makes the two spins' bands the same at every k-point. None of the orders that were searched is one."]}}